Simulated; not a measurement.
{"series": "Binding of L, with a charge of −1, to give Cd(II) with 3 × L, at a net charge of −1", "what_changes": "the ligand L", "about": "These values are gathered from the members' own records, and the series may have further members that aren't given here. A pair of members is compared in the methods that have both. The methods disagree on it if two put it in opposite orders, each by more than any stated margin, and it's otherwise too close to tell if one is within that margin. Signs are counted likewise. A percentage is null where the mean size is within the margin. Agreement between methods doesn't show that they're right.", "quantities": [{"quantity": "log₁₀ K of binding, with 12 outer waters", "methods_and_checks": ["Single points in def2-TZVPD and SMD water, with any CCSD(T) in a local approximation (DLPNO) and near its basis limit, on B3LYP-D4's structures and vibrations of the lowest forms that a learned potential proposed, at 25 °C. Any CCSD(T) has ωB97M-V's outer waters. All methods share their arrangements, which scatter by about 6 kJ/mol a solute, so small differences between members may be chance. Against 553 binding constants that were measured, or follow from measured constants, ωB97M-V's values with 12 outer waters were 2.5 powers of ten off on average (50% of their mean size), with a mean error of +1.8. The other methods' average misses were: PBE0-D3(BJ) 3.3, r²SCAN-D4 2.9, CCSD(T) 2.5 (on 131). Between like-charged cases that differ only in the ion or the ligand, the 2741 changes were off by 67% of their measured mean size, and 92% of the 1754 of a power of ten or more had the right sign. Within one oxidation state, the 2708 changes were off by 67% of their measured mean size, and 92% of the 1736 of a power of ten or more had the right sign. The check of ωB97M-V, whose marks were 2 powers of ten, 50% and 85%, was missed."], "members": [{"member": "chloride, as Cl⁻", "note": "[CdCl₂(H₂O)₄] + Cl⁻ ⇌ [CdCl₃(H₂O)₃]⁻ + H₂O.", "ωB97M-V": 1.3, "PBE0-D3(BJ)": 1.4, "r²SCAN-D4": 1.3, "CCSD(T)": 1.6}, {"member": "fluoride, as F⁻", "note": "[CdF₂(H₂O)₄] + F⁻ ⇌ [CdF₃(H₂O)₃]⁻ + H₂O.", "ωB97M-V": 2.1, "PBE0-D3(BJ)": 1.9, "r²SCAN-D4": 2.5}, {"member": "peroxide, as HO₂⁻", "note": "[Cd(HO₂)₂(H₂O)₅] + HO₂⁻ ⇌ [Cd(HO₂)₃(H₂O)₂]⁻ + 3 H₂O.", "ωB97M-V": -3.4, "PBE0-D3(BJ)": 0.1, "r²SCAN-D4": -3.8}], "agreement": {"margin": 0.5, "all methods": {"on_each_member's_sign": {"agree": 2, "disagree": 0, "too_close_to_tell": 1}, "on_each_pair's_order": {"agree": 2, "disagree": 0, "too_close_to_tell": 1}}, "PBE0-D3(BJ) against ωB97M-V": {"on_each_member's_sign": {"agree": 2, "disagree": 0, "too_close_to_tell": 1}, "on_each_pair's_order": {"agree": 2, "disagree": 0, "too_close_to_tell": 1}, "mean_difference": 1.13, "mean_absolute_difference_as_percent_of_the_mean_size": 55.9, "mean_absolute_difference_in_changes_between_members_as_percent_of_their_mean_size": 67.3}, "r²SCAN-D4 against ωB97M-V": {"on_each_member's_sign": {"agree": 3, "disagree": 0}, "on_each_pair's_order": {"agree": 3, "disagree": 0}, "mean_difference": 0.0, "mean_absolute_difference_as_percent_of_the_mean_size": 11.8, "mean_absolute_difference_in_changes_between_members_as_percent_of_their_mean_size": 14.5}}}, {"quantity": "log₁₀ K of binding, with no outer waters", "methods_and_checks": ["Single points in def2-TZVPD and SMD water, with any CCSD(T) in a local approximation (DLPNO) and near its basis limit, on B3LYP-D4's structures and vibrations of the lowest forms that a learned potential proposed, at 25 °C. Each species' form was chosen by ωB97M-V, allowing for outer waters, and so needn't be its lowest without them, or in another method. Against 553 binding constants that were measured, or follow from measured constants, ωB97M-V's values with no outer waters were 9.3 powers of ten off on average (185% of their mean size), with a mean error of +9.3. The other methods' average misses were: PBE0-D3(BJ) 10.0, r²SCAN-D4 10.1, LC-ωPBE-D3(BJ) 10.4, CCSD(T) 9.1 (on 188). Between like-charged cases that differ only in the ion or the ligand, the 2741 changes were off by 121% of their measured mean size, and 93% of the 1754 of a power of ten or more had the right sign. Within one oxidation state, the 2708 changes were off by 120% of their measured mean size, and 93% of the 1736 of a power of ten or more had the right sign. The check of ωB97M-V, whose marks were 2 powers of ten, 50% and 85%, was missed."], "members": [{"member": "chloride, as Cl⁻", "note": "[CdCl₂(H₂O)₄] + Cl⁻ ⇌ [CdCl₃(H₂O)₃]⁻ + H₂O.", "ωB97M-V": 6.1, "PBE0-D3(BJ)": 6.5, "r²SCAN-D4": 6.5, "LC-ωPBE-D3(BJ)": 6.2, "CCSD(T)": 6.5}, {"member": "fluoride, as F⁻", "note": "[CdF₂(H₂O)₄] + F⁻ ⇌ [CdF₃(H₂O)₂]⁻ + 2 H₂O.", "ωB97M-V": 9.8, "PBE0-D3(BJ)": 10.3, "r²SCAN-D4": 10.2, "LC-ωPBE-D3(BJ)": 10.1, "CCSD(T)": 11.4}, {"member": "peroxide, as HO₂⁻", "note": "[Cd(HO₂)₂(H₂O)₄] + HO₂⁻ ⇌ [Cd(HO₂)₃(H₂O)₂]⁻ + 2 H₂O.", "ωB97M-V": 6.7, "PBE0-D3(BJ)": 7.9, "r²SCAN-D4": 7.5, "LC-ωPBE-D3(BJ)": 7.5, "CCSD(T)": 7.7}], "agreement": {"margin": 0.5, "all methods": {"on_each_member's_sign": {"agree": 3, "disagree": 0}, "on_each_pair's_order": {"agree": 3, "disagree": 0}}, "PBE0-D3(BJ) against ωB97M-V": {"on_each_member's_sign": {"agree": 3, "disagree": 0}, "on_each_pair's_order": {"agree": 3, "disagree": 0}, "mean_difference": 0.7, "mean_absolute_difference_as_percent_of_the_mean_size": 9.3, "mean_absolute_difference_in_changes_between_members_as_percent_of_their_mean_size": 21.6}, "r²SCAN-D4 against ωB97M-V": {"on_each_member's_sign": {"agree": 3, "disagree": 0}, "on_each_pair's_order": {"agree": 3, "disagree": 0}, "mean_difference": 0.533, "mean_absolute_difference_as_percent_of_the_mean_size": 7.1, "mean_absolute_difference_in_changes_between_members_as_percent_of_their_mean_size": 10.8}, "LC-ωPBE-D3(BJ) against ωB97M-V": {"on_each_member's_sign": {"agree": 3, "disagree": 0}, "on_each_pair's_order": {"agree": 3, "disagree": 0}, "mean_difference": 0.4, "mean_absolute_difference_as_percent_of_the_mean_size": 5.3, "mean_absolute_difference_in_changes_between_members_as_percent_of_their_mean_size": 18.9}, "CCSD(T) against ωB97M-V": {"on_each_member's_sign": {"agree": 3, "disagree": 0}, "on_each_pair's_order": {"agree": 3, "disagree": 0}, "mean_difference": 1.0, "mean_absolute_difference_as_percent_of_the_mean_size": 13.3, "mean_absolute_difference_in_changes_between_members_as_percent_of_their_mean_size": 32.4}}}, {"quantity": "the product's shortest bond from the centre to that ligand, in Å", "methods_and_checks": ["B3LYP-D4 in C-PCM water, with no outer waters. Each species' form was chosen by ωB97M-V, allowing for outer waters, and so needn't be its lowest without them, or in another method."], "members": [{"member": "chloride, as Cl⁻", "note": "In [CdCl₃(H₂O)₃]⁻.", "B3LYP-D4": 2.555}, {"member": "fluoride, as F⁻", "note": "In [CdF₃(H₂O)₂]⁻.", "B3LYP-D4": 2.124}, {"member": "peroxide, as HO₂⁻", "note": "In [Cd(HO₂)₃(H₂O)₂]⁻.", "B3LYP-D4": 2.218}]}]}